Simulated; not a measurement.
{"formula": "Cs2NaFeCl6", "space_group": "Fm-3m", "property": "the optical frequencies, with the atoms that move in each", "method": {"name": "lattice dynamics at Γ, starting from the crystal as relaxed in LDA", "program": "our DFT code", "run_in": "LDA", "as_run": ["Our DFT code calculated the vibrations at Γ by perturbation theory in LDA, for the relaxed crystal, in its magnetic order and averaged over that order's domains."], "in_general": "The harmonic frequencies at the zone centre of the primitive cell are calculated in the ground state's own method and magnetic order, for a metal or an insulator. They leave out the longitudinal shift, anharmonicity and the rest of the zone, so they can't show that a crystal is stable. Against 15 or more crystals' measurements, r²SCAN's and HSE06's highest frequency was typically 2 or 3% off, more if soft. Our DFT code gives the force constants, or VASP the forces on displaced atoms, from which our own scripts take them. The scripts impose the crystal's symmetry and the acoustic sum rule, and find the modes."}, "notes": ["Our DFT code calculated the vibrations at Γ by perturbation theory in LDA, for the relaxed crystal, in its magnetic order and averaged over that order's domains."], "values": {"lowest_optical_vibration_at_Γ_in_cm⁻¹": 55, "highest_vibration_at_Γ_without_the_longitudinal_shift_in_cm⁻¹": 300}, "structure": {"cell": {"a": 10.017}, "sites": [["Cs", "8c", 0.25, 0.25, 0.25], ["Na", "4a", 0, 0, 0], ["Fe", "4b", 0.5, 0.5, 0.5], ["Cl", "24e", 0.2656, 0, 0]], "relaxed_in": "LDA", "starting_structure": "a measured one from the Crystallography Open Database"}, "notes_on_the_results": {"notes": ["Optical vibrations at Γ in cm⁻¹, each with the element that has the largest share of its kinetic energy: 55 (×3, 98% Cs), 56 (×3, 100% Cl), 72 (×3, 51% Cs), 105 (×3, 100% Cl), 131 (×3, 55% Cl), 159 (×3, 98% Cl), 184 (×2, 100% Cl), 205 (×3, 59% Na), 261 (×3, 74% Cl), 300 (100% Cl). In a polar crystal these are the transverse frequencies.", "Each element's frequency in cm⁻¹, if one of its atoms moved in every primitive cell, all in step, with the other atoms held, as a root mean square over sites and directions: Cs 56, Na 179, Fe 185 and Cl 161. The root mean square of all the frequencies at Γ, with the three acoustic ones as zero, is 151 cm⁻¹."]}, "run_times": {"this_calculation": ["Our DFT code, LDA DFPT Γ-point phonons with their ground state, 2 runs (20 atoms, spin-polarised): 14 min (72 k-points) and 2.9 h (294 k-points) on 16 vCPUs (Intel Xeon)."]}}